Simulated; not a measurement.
{"formula": "Sr3CaP3", "space_group": "P2_13", "property": "band gap", "method": {"name": "HSE06, without phonons or spin–orbit coupling", "program": "dft", "known_error": "In our tests HSE06 closed several narrow gaps, of up to 0.3 eV, and an optical one of 0.75 eV. A zero can also be false where the real crystal has a lower symmetry."}, "structure": {"cell": {"a": 9.096}, "sites": [["Sr", "4a", 0.0697, 0.0697, 0.0697], ["Sr", "4a", 0.3196, 0.3196, 0.3196], ["Sr", "4a", 0.5702, 0.5702, 0.5702], ["Ca", "4a", 0.817, 0.817, 0.817], ["P", "12b", 0.0058, 0.7493, 0.1228]], "relaxed_in": "r²SCAN+rVV10", "starting_structure": "a calculated one from the Alexandria database"}, "values": {"band_gap_eV": 0.0}, "ground_state": {"method": "r²SCAN+rVV10", "program": "dft", "energy_above_hull_meV_per_atom": 88, "band_gap_eV": 0.0, "magnetic_order": "none"}, "notes_on_the_results": {"notes": ["The remaining notes are on the crystal's structure and ground state.", "The ground state's Fermi level lies about 0.5 eV below a gap of about 2.0 eV, with 4 holes between them for every 28 atoms."]}, "run_times": {"this_property": ["HSE06 single point with band energies (28 atoms, 3×3×3 k-mesh, bands at 4 k-points): 96 s on 16 vCPUs (Intel Xeon)."]}}